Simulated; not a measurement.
{"formula": "Cr(BF4)2", "space_group": "C2/c", "property": "electric field gradients and quadrupole couplings", "method": {"name": "r²SCAN+U (U = 1 eV on Cr)", "program": "dft", "known_error": "In our tests on 74 crystals, none a known magnet or with a U, 83 quadrupole couplings lay typically 10% from the measured ones, but small ones can be far off, and in four salts with nearly degenerate d orbitals Fe's Mössbauer splittings were mostly 1.6 to 3 times too large."}, "notes": ["The gradients are for atoms at rest. Vzz is the tensor's principal value of largest size. A coupling is the size of eQVzz/h, for the isotope's tabulated quadrupole moment Q (Stone, IAEA, INDC(NDS)-0833, 2021). A site's number counts its element's sites in the structure's order.", "The gradients are those of the magnetic state, whose order, uneven filling of the orbitals or slight distortion can give a site a gradient or an asymmetry that the structure's symmetry forbids. Where it makes a site's atoms differ, the largest is given. An NQR line leaves out the hyperfine field of that order, which would split it.", "The remaining notes are on the crystal's structure and ground state.", "In our tests on five chlorides and bromides, the gap in r²SCAN with a U was up to 1.5 eV too narrow. We have tested no fluoride, whose gap may be several eV too narrow.", "r²SCAN+U can choose the wrong magnetic order, or give one to a crystal that really has none."], "caution": "The crystal's structure or ground state is in some doubt; see the notes after the results.", "structure": {"cell": {"a": 9.441, "b": 6.618, "c": 9.23, "beta": 112.28}, "sites": [["Cr", "4e", 0, 0.2423, 0.25], ["B", "8f", 0.1963, 0.0189, 0.5624], ["F", "8f", 0.1377, 0.1749, 0.617], ["F", "8f", 0.1431, 0.0323, 0.3941], ["F", "8f", 0.1387, 0.4634, 0.3795], ["F", "8f", 0.1591, 0.1683, 0.1026]], "relaxed_in": "r²SCAN+U (U = 1 eV on Cr)", "starting_structure": "a calculated one from the Alexandria database"}, "values": {"sites": {"Cr": {"Vzz_1e21_V_per_m2": -7.51, "asymmetry": 0.17, "isotope": "53Cr", "quadrupole_coupling_size_MHz": 27.2, "highest_NQR_line_MHz": 13.7}, "B": {"Vzz_1e21_V_per_m2": -0.75, "asymmetry": 0.7, "Vzz_axis": "at 26° to its shortest bond (to F)", "isotope": "11B", "quadrupole_coupling_size_MHz": 0.734, "highest_NQR_line_MHz": 0.396}, "F1": {"Vzz_1e21_V_per_m2": 14.6, "asymmetry": 0.02}, "F2": {"Vzz_1e21_V_per_m2": 15.5, "asymmetry": 0.28}, "F3": {"Vzz_1e21_V_per_m2": 15.5, "asymmetry": 0.27}, "F4": {"Vzz_1e21_V_per_m2": 15.4, "asymmetry": 0.17}}}, "ground_state": {"method": "r²SCAN+U", "program": "dft", "energy_above_hull_meV_per_atom": 11, "magnetic_order": "ferromagnetic", "kind_of_order_is_decided_in_this_method": false}, "notes_on_the_results": {"notes": ["By Löwdin's projections, B's p orbital along the axis of Vzz holds 0.51 electrons, and the two across it 0.51 each on average. These counts move charge from anions to cations, so they compare only between sites with like neighbours, and to about 0.03 electron. In our tests an imbalance of under 0.2 electron followed the gradient poorly.", "The remaining notes are on the crystal's structure and ground state.", "The crystal lies 11 meV per atom above another structure of this formula, one from our own calculations in space group C2/m.", "The magnetic order is undecided, since the lowest states are too close to rank with confidence.", "The gap depends on the order: in r²SCAN+U and on the same k-points, another state, with opposed spins and no net moment, has a gap that is 0.08 eV wider.", "The electrons with a U may settle in several states, and this is the lowest that a search found in this cell."]}, "run_times": {"this_property": ["r²SCAN+U single point with electric field gradients (22 atoms, 168 k-points, spin-polarised): 33 s on 16 vCPUs (AMD EPYC).", "r²SCAN+U single point (22 atoms, 168 k-points, spin-polarised): 32 s on 16 vCPUs (AMD EPYC).", "Together these used 17 vCPU-minutes."]}}